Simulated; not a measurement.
{"formula": "BaPbO3", "space_group": "Imma", "property": "Bader charges", "method": {"name": "r²SCAN, with Bader's analysis of the density", "program": "our DFT code", "known_error": "In our tests on over 100 crystals, our DFT code's and VASP's mean charges of an element differed by 0.01 e in the median, and by about 0.3 e at most, in perchlorates, where our DFT code's match a calculation with all the electrons."}, "notes": ["A Bader charge is not an oxidation state: in a salt it's usually smaller, and in an alloy it also counts how the atoms share the space.", "Our own script averages the atoms' charges, and gives any maximum of the density on a bond between two like atoms of a non-metal or metalloid to those atoms.", "The values leave out spin–orbit coupling."], "caution": "The crystal's structure or ground state is in some doubt; see the notes after the results.", "values": {"mean_charges_e": {"Ba": 1.6, "Pb": 2.12, "O": -1.24}, "mean_basin_volumes_Å3": {"Ba": 23.2, "Pb": 13.4, "O": 14.1}}, "structure": {"cell": {"a": 6.046, "b": 8.536, "c": 6.118}, "sites": [["Ba", "4e", 0, 0.25, 0.4953], ["Pb", "4a", 0, 0, 0], ["O", "4e", 0, 0.25, 0.9352], ["O", "8g", 0.25, 0.0361, 0.25]], "relaxed_in": "r²SCAN", "starting_structure": "a calculated one from the Materials Project"}, "ground_state": {"method": "r²SCAN", "program": "our DFT code", "energy_above_hull_meV_per_atom": 0, "magnetic_order": "none"}, "notes_on_the_results": {"notes": ["The remaining notes are on the crystal's structure and ground state.", "The crystal's relaxation began in space group C2/m with 10 atoms in the primitive cell, and ended within 0.03 Å of the higher symmetry of space group Imma.", "In r²SCAN, a gap as narrow as this crystal's is often half the real one, or less."]}, "run_times": {"this_property": ["Our DFT code, r²SCAN single point with Bader charges (10 atoms, 6×6×6 k-mesh): 19 s on 4 vCPUs (AMD EPYC)."]}}